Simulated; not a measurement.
{"material": "amorphous Hf₆₉Nb₂₅Bi₆ oxide", "nominal_atomic_percent": {"Bi": 1.94, "Hf": 22.29, "Nb": 8.08, "O": 67.69}, "how_its_cells_were_made": "The learned potential PET-MAD-S 1.6 cooled 6 melts of about 99 atoms (starting temperature 4200 to 4500 K) at 92 to 98 K/ps, with its pressure corrected to DFT's, to 45% of their starting temperature, and then to 300 K in a few ps. VASP, in r²SCAN+rVV10 without spin, then relaxed each glass's atoms and volume at 0 K. Springs kept the hot anions from pairing. So fast a quench leaves more disorder than a real glass has, and the composition may really crystallise or unmix.", "cell": "Number 4 of 6. One cell's values scatter about the glass's.", "atoms_in_the_cell": {"Bi": 2, "Hf": 22, "Nb": 8, "O": 67}, "structure": {"method": "A learned potential's quench, last relaxed in r²SCAN+rVV10 by our DFT code.", "cubic_cell_side_angstrom": 10.898, "positions_angstrom": {"Bi": [[4.31, 2.84, 10.48], [5.99, 6.76, 2.4]], "Hf": [[5.57, 0.86, 5.34], [9.02, 10.24, 2.35], [3.13, 3.84, 6.28], [8.35, 2.4, 10.67], [1.09, 8.99, 8.34], [10.46, 7.2, 0.66], [0.41, 6.19, 6.32], [9.04, 7.05, 3.83], [1.22, 5.94, 3.37], [9.11, 10.45, 9.75], [2.53, 0.58, 6.36], [4.23, 9.58, 2.53], [9.29, 4.02, 2.5], [3.46, 8.41, 5.38], [0.99, 4.23, 0.57], [0.7, 2.65, 4.73], [5.89, 10.79, 10.14], [6.24, 1.45, 2.13], [0.62, 9.41, 4.41], [0.98, 10.16, 0.8], [6.42, 6.86, 6.74], [3.38, 8.09, 10.64]], "Nb": [[6.43, 4.09, 4.63], [8.76, 1.3, 5.09], [3.8, 3.7, 2.91], [0.94, 1.53, 9.4], [9.37, 5.48, 8.92], [6.97, 7.55, 9.74], [8.48, 9.22, 6.33], [3.68, 6.09, 8.33]], "O": [[10.06, 8.09, 5.5], [0.54, 4.01, 2.72], [0.02, 7.84, 2.98], [7.23, 2.44, 5.51], [2.95, 9.81, 0.93], [5.78, 10.51, 1.24], [7.63, 7.63, 5.29], [7.06, 8.74, 7.49], [1.89, 0.31, 8.22], [9.35, 6.01, 1.94], [8.94, 7.12, 10.17], [1.6, 3.26, 9.65], [5.59, 4.64, 2.7], [10.08, 1.87, 6.16], [10.33, 5.67, 4.53], [2.17, 5.62, 7.26], [4.4, 7.0, 6.47], [4.18, 4.31, 7.98], [2.84, 3.85, 1.17], [1.21, 0.62, 4.83], [4.22, 0.89, 9.69], [9.93, 9.21, 0.67], [1.27, 8.28, 10.64], [7.89, 6.49, 8.17], [3.11, 5.45, 3.14], [5.11, 0.13, 3.58], [2.88, 8.14, 8.56], [5.14, 8.86, 9.95], [9.97, 1.65, 9.38], [9.7, 2.48, 3.81], [9.53, 10.35, 4.72], [10.02, 3.34, 0.7], [4.34, 7.74, 1.51], [4.18, 1.92, 6.3], [2.71, 2.71, 4.09], [1.66, 9.45, 6.34], [4.39, 2.17, 1.65], [7.39, 10.84, 5.95], [0.28, 10.35, 9.73], [8.33, 4.1, 9.55], [7.74, 2.97, 1.77], [5.54, 6.68, 8.64], [9.59, 9.71, 7.77], [10.11, 4.9, 7.33], [6.71, 4.99, 6.22], [7.79, 0.69, 3.29], [6.34, 1.92, 0.06], [1.69, 2.46, 6.64], [4.55, 4.45, 4.98], [4.21, 10.26, 6.0], [7.87, 5.09, 3.81], [1.3, 1.2, 0.32], [1.72, 7.29, 4.97], [1.19, 6.11, 1.35], [7.55, 9.3, 10.24], [3.35, 6.1, 10.15], [7.59, 0.75, 9.23], [4.87, 8.25, 3.99], [1.43, 4.56, 5.21], [8.16, 8.53, 2.72], [6.51, 6.57, 0.28], [5.52, 2.47, 3.85], [0.12, 7.37, 7.95], [0.14, 10.49, 2.61], [8.82, 0.57, 0.7], [2.56, 9.43, 3.7], [10.83, 5.54, 10.2]]}}, "density": {"method": "The volume that VASP's r²SCAN+rVV10 gave after the learned potential's quench.", "known_error": "It was 4% from the measured density (root mean square) in 45 oxide glasses and dense films.", "g_per_cm3": 7.9}, "thermal_conductivity": {"method": "Calculated by the harmonic theory of Allen and Feldman, in r²SCAN+rVV10 without spin, by our plane-wave PAW DFT code. That relaxed the cell's atoms again at its volume, to 0.003 eV/Å, and found its force constants by perturbation theory, at 500 eV and Γ. They were interpolated to 4×4×4 wavevectors, with the long-ranged forces of the Born charges. A mode's diffusivity sums its couplings to the others by the heat flux, and we gave that sum's delta function a Gaussian's standard deviation of 1.1 meV, which is four spacings of the lower half of the modes. The modes have Bose–Einstein statistics, and the structure is frozen at every temperature. Anharmonicity, the long free paths of sound waves, any electrons' heat and a film's interfaces are left out.", "known_error": "It usually reads low, and it failed its check on films. For about 55 bulk oxide glasses at room temperature, it gave a median 0.8 of the measured value, and 0.65 to 1.1 for eight in ten. About a quarter of those were measured as diffusivities, which we multiplied by our own heat capacities. For 19 oxide and nitride films the median was 0.8 too, but that range was 0.5 to 1.6, and it predicted the changes between one laboratory's films no better than assuming none. In–Zn and In–Ga–Zn oxides read 0.45 to 0.75, and no oxide of Hf or Zr could be checked. Other temperatures are nearly unchecked, and the cold values can be much lower still, as Si₃N₄'s was at 100 K.", "cautions": ["Some of these results are doubtful; see the notes after them."], "at_300_k_w_per_m_k": 0.712, "along_x_y_and_z_at_300_k_w_per_m_k": [0.773, 0.714, 0.649], "by_temperature_w_per_m_k": {"100 K": 0.327, "150 K": 0.461, "200 K": 0.569, "250 K": 0.652, "300 K": 0.712, "400 K": 0.79, "500 K": 0.835, "600 K": 0.862}, "notes_on_the_results": {"cautions": ["In this cell, the Bragg reflections are near or over our limit for a glass, so there may be some crystalline order."]}}, "dielectric_response": {"method": "Perturbation theory in r²SCAN+rVV10 by our DFT code, on a shifted 2×2×2 mesh, with the ions' part from the harmonic modes at Γ. One soft mode can dominate that part in a cell.", "known_error": "These weren't themselves checked against measurements. In 356 oxide cells both constants were a median 2% above those of a method in VASP, whose static constant erred by about 25% against measured oxides. That one was 1.6 to 1.8 times too high for five of nine films with much La or Zr, and only 0.4 to 0.6 of the four highest measured constants, those of Nb₂O₅, SrTa₂O₆, LaLuO₃ and a bismuth borate.", "electronic_dielectric_constant": 4.45, "static_dielectric_constant": 17.6, "mean_born_charges_e": {"Bi": 4.12, "Hf": 5.02, "Nb": 5.74, "O": -2.46}}, "run_times": ["r²SCAN+rVV10 relaxation, perturbation theory with a field and Allen–Feldman sums in our DFT code (99 atoms): 852 s on 16 vCPUs (AMD EPYC)."]}